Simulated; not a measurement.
{"formula": "Sb2Se3", "space_group": "Pnma", "property": "point defect", "of": {"defect": "N on Se's site", "site": ["Se", "4c", 0.3721, 0.25, 0.5542]}, "method": {"name": "HSE06 supercell at one k-point, with the atoms relaxed from where r²SCAN+rVV10 left them after a search in PBEsol, and corrected for its size, with r²SCAN+rVV10's changes of energy in a larger supercell of 120 atoms", "program": "VASP 6.6.1, with our DFT code for the band gap and the permittivities, and pydefect 0.10.1 for the correction", "known_error": "Only two deep acceptors' levels were checked, which were 0.06 and 0.13 eV deeper than measured; those tests had no larger supercell and no relaxation in the hybrid."}, "notes": ["Only the nearest neighbours are listed, so longer bonds may be left out. An element's sites are numbered in the order in which the structure lists them.", "The remaining notes are on the crystal's structure and ground state.", "Without spin–orbit coupling, a narrow gap in r²SCAN+rVV10 of a compound of Sb, Te, Hg or Tl can be too wide as well as too narrow."], "caution": "Some of these results are doubtful; see the notes after them.", "values": {"host_band_gap_eV": 1.45, "stable_charges": [3, 2, -1], "transition_levels": [{"charges": "+3/+2", "above_valence_band_eV": 0.14, "below_conduction_band_eV": 1.3}, {"charges": "+2/-1", "above_valence_band_eV": 0.34, "below_conduction_band_eV": 1.1}]}, "structure": {"cell": {"a": 12.011, "b": 3.989, "c": 11.603}, "sites": [["Sb", "4c", 0.0302, 0.25, 0.1709], ["Sb", "4c", 0.3552, 0.25, 0.9615], ["Se", "4c", 0.0531, 0.25, 0.6287], ["Se", "4c", 0.2104, 0.25, 0.306], ["Se", "4c", 0.3721, 0.25, 0.5542]], "relaxed_in": "r²SCAN+rVV10", "starting_structure": "a measured one from the Crystallography Open Database"}, "ground_state": {"method": "r²SCAN+rVV10", "program": "our DFT code", "energy_above_hull_meV_per_atom": 0, "magnetic_order": "none"}, "notes_on_the_results": {"notes": ["Charges from +3 to −1 were calculated, in a supercell of 60 atoms whose images lie 11.6 Å apart. There, at one mean-value k-point, away from Γ, VASP relaxed 59 defect structures with PBEsol, and then, with r²SCAN+rVV10, the best at each charge that the defect held. A relaxation stops, often at its first step in the second functional, once it is predicted to gain under 4 meV more in the first or 8 meV in the second, and that gain is counted. One that runs out of steps may have up to 50 meV left. The size correction (after Kumagai and Oba) uses a static permittivity of 13 to 111 by axis. Each of three sites of Se had its own search through the charges. The numbers here are for the site Se3, on which the defect costs least in r²SCAN+rVV10, to within 0.05 eV, at a charge of +2.", "VASP then relaxed the perfect cell and four of the defect's structures in HSE06, on the same lattice but without dispersion forces. The perfect cell's atoms moved by up to 0.04 Å, which gained 0.24 eV, and the defect's structures were given the same moves beforehand. The valence-band top is the perfect cell's highest level, moved by r²SCAN's step from its k-point to the true top. The gap of 1.45 eV is HSE06's by our DFT code on r²SCAN's structure, plus the 0.04 eV by which relaxing widened it at the cell's k-point. These values leave out spin–orbit coupling, which narrows the ground state's gap by 0.08 eV.", "With r²SCAN+rVV10, VASP also relaxed the states that are stable or nearly so in a larger supercell, of 120 atoms whose images lie 16.7 Å apart, and corrected them likewise. That changed their energies by −0.07 eV at +3, +0.04 eV at +2, −0.05 eV at +1 and −0.08 eV at −1. HSE06 wasn't run in that cell, and its energies at those charges are given the same changes.", "As the Fermi level rises through the gap, the defect's charge goes from +3 to +2, then −1. (+3/+2) lies 0.14 eV above the valence-band top and 1.30 eV below the conduction-band bottom. (+2/−1) lies 0.34 eV above the valence-band top and 1.10 eV below the conduction-band bottom. It takes more than one electron at once (negative U), and there the charge +1 lies 0.27 eV higher and 0 lies 0.34 eV higher by a hydrogen-like estimate.", "Counting from the valence-band top, the study from r²SCAN+rVV10's energies, in HSE06's gap of 1.41 eV on r²SCAN's structure, has (+3/−1) at 0.19 eV.", "At a charge of −1, it has 3 Sb at 2.10 Å, where Se had 2 Sb at 2.66 Å, and lies 0.8 Å off the site, and one Sb atom has moved 1.0 Å towards the defect's site. At a charge of +2, with one unpaired electron and 62% of the atoms' spin on two Se and one N, it has 1 Se at 1.81 Å and 2 Sb at 2.15 Å, where Se had 2 Sb at 2.66 Å, and lies 0.6 Å off the site, and one Se atom has moved 2.3 Å towards the defect's site. At a charge of +3, it has 1 Se at 1.86 Å and 2 Sb at 2.11 to 2.18 Å, where Se had 2 Sb at 2.66 Å, and lies 0.9 Å off the site, and one Se atom has moved 2.2 Å towards the defect's site.", "The defect's own relaxation in HSE06 gained 0.11 eV at +3, 0.09 eV at +2, 0.06 eV at +1 and 0.06 eV at −1.", "At a charge of +3 and −1 at least one starting structure didn't settle, or rearranged the whole cell, and is left out. That near the valence-band top, and at so high a charge, (+3/+2) may not lie in the gap at all, given the error of the correction for the cell's size.", "The levels on the other sites are only for information, and are from r²SCAN+rVV10's energies in the first supercell, counted from HSE06's valence-band top. On Se2 it costs 0.20 eV less in mid-gap, and has (+1/−1) at 0.09 eV. On Se1 it costs 0.04 eV less in mid-gap, and has (+1/−1) at 0.09 eV."]}, "run_times": {"this_property": ["Our DFT code, r²SCAN single point (20 atoms, 20 k-points): 16 s on 4 vCPUs (AMD EPYC).", "Our DFT code, r²SCAN single point (20 atoms, 84 k-points): 13 s on 16 vCPUs (AMD EPYC).", "Our DFT code, r²SCAN single point with band energies, 3 runs (20 atoms, 20 k-points): from 10 s (bands at 41 k-points) to 18 s (bands at 59 k-points) on 16 vCPUs (AMD EPYC), summing to 44 s.", "Our DFT code, r²SCAN single point with band energies (20 atoms, 32 k-points, bands at 4 k-points): 24 s on 4 vCPUs (AMD EPYC).", "Our DFT code, HSE06 single point with band energies (20 atoms, 32 k-points, bands at 4 k-points): 4.3 min on 32 vCPUs (AMD EPYC).", "Our DFT code, r²SCAN DFPT Γ-point phonons, permittivity and Born charges with their ground state (20 atoms, 40 k-points, 240-point k-mesh for the density and further k-points of its own for the field's response): 8.1 min on 16 vCPUs (AMD EPYC).", "Our DFT code, r²SCAN DFPT Γ-point phonons with their ground state (20 atoms, 162 k-points): 3.9 min on 16 vCPUs (AMD EPYC).", "pydefect, finite-size charge corrections, 64 runs: 2 to 4 s each on 4 vCPUs, summing to 2.8 min.", "Its runs, timed or not, include those on the perfect crystal, and the semilocal search for the defect's structures."]}}